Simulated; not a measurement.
{"film": "amorphous In–Zn oxide (In:Zn = 1:2)", "defect": "one added H", "method": "Plane-wave PAW DFT in VASP 6.6.1, with the potentials In_d, Ga_d_GW, Zn, O and H, at 450 eV, in a periodic amorphous cell of about 72 metal atoms, made self-consistent at the one k-point (¼, ¼, ¼). Each run begins with a rough one in PBEsol, which in a charged cell gives a BRMIX warning, as it starts from neutral atoms. Every run is a single point at a structure that r²SCAN relaxed in our DFT code, in a cell that a learned potential had quenched. A defect's structure is a minimum from a search about one site. It needn't be the lowest there, nor its charge the stable one. The cell has one defect for about 100 O, and a uniform background cancels any charge. Its O are matched to the perfect film's by the least movement, which also names any vacant site, and a distance from the defect is from the nearest of that site and its H. r²SCAN and LAK are meta-GGAs, and HSE06 is a screened hybrid. A shift is a core electron's binding energy, as XPS sees it, less its element's mean in the perfect cell. An initial-state shift has no hole, and is that of the depth of r²SCAN's 1s level, for the metals too. A shift with the hole comes from the cost in total energy of taking an electron from one atom's O 1s, In 3d, Ga 2p or Zn 2p shell and out of the cell, while the valence electrons relax, without spin, and the atoms and the other core electrons are held. That cost less the 1s level's depth is set against its mean over eight O, or two atoms of that metal, drawn at random from the perfect cell, and the difference is added to the initial-state shift. A defect's cell is aligned with the perfect one on the levels of the half of the atoms that lie furthest from the defect. The atoms described are any hydroxyl's O, the nearest metal to any H on metal and, where electrons are trapped, the nearby metal or pair of metals whose spheres gain most s electrons in r²SCAN. Beside an H, those must also match the metals that hold the electrons in our DFT code. If that leaves no O or no metal, the most changed one is added, which is that within 4 Å whose 1s level the defect moves most, up or down. In, Ga and Zn count as bonded to O within 2.65, 2.35 and 2.5 Å, and to H within 2.45, 2.2 and 2.25, and H to O within 1.3.", "film's_making": "The film is modelled by 7 cubic, periodic and stoichiometric cells of 156 atoms, with no surface and no hydrogen of their own. A learned potential cooled each from a melt, at 10 K/ps from 1,900 to 700 K, at no pressure. 1 more of this film's cells was dropped for beginning to crystallise. r²SCAN relaxed the cells to zero pressure, though a cube keeps a shear stress of about 1 GPa, and aged them: it put a vacancy (neutral, and +2) or a proton at each O, or a hydride beside each metal atom, relaxed, undid that and relaxed again, and kept any form that was over 0.04 eV lower with no O–O or metal–metal bond. A wider search can still find lower ones. A sputtered or ALD film isn't made so, and its structure may differ.", "known_errors": "An initial-state shift can have the wrong sign beside a defect: in our first 450 or so defects, r²SCAN's hole added 0.4 to 1.0 eV at a hydroxyl, and took 0.3 to 1.0 eV from a metal with trapped electrons, 0.2 ± 0.1 from a hydride's metal and 0.1 ± 0.2 from an O beside a vacancy. Beside a charged defect that was alone, with no free carriers, the shifts would be roughly 0.2 eV higher for each positive charge and lower for each negative one, which can be 100% of them, and that isn't added. The few drawn atoms leave the zero of the shifts with a hole unsure by about 0.04 eV, or 8% of a shift of 0.5 eV. In five defects' cells, a cutoff of 600 eV or four k-points moved r²SCAN's shifts by at most 0.01 eV, or 2% of their mean size. Between gases, such shifts were within about 5% of those of PySCF with all electrons, though each metal had only two or three gases. No larger cell was tried, and no second code has repeated a film.", "lab_check": "Against hydroxyls' measured O 1s shifts in eight crystalline hydroxides and oxyhydroxides, r²SCAN's were 14% (0.16 eV) off on average, mostly too small, which passes our bar of 25%. LAK's and HSE06's were 12% off. In amorphous InGaZnO₄, ZnGa₂O₄ and ZnAl₂O₄, seven separations of O 1s from a metal's line, less the same in that metal's own oxide, were 92% (0.23 eV) off in r²SCAN, which misses that bar, though the sources themselves scatter by 0.1 to 0.3 eV. The shifts of metal–metal bonds in GaSe and InSe had the right sign and were 33% too small, but are too few for a test. No shift at a vacancy or a hydride was checked.", "series": "XPS shifts: added H atoms in amorphous In–Zn oxide (In:Zn = 1:2)", "cell": {"name": "cell 5, site 127", "atoms_with_no_defect": "In24 Zn48 O84", "side_Å": 12.48, "film's_density_g/cm³": 6.17}, "charge": "+1", "hydrogen_is": "a hydroxyl", "atoms_within_4_Å_of_the_defect_or_described_below,_by_their_numbers_in_this_cell,_xyz_in_Å": "H 156: 0.00 0.00 0.00; O 91: -0.13 -0.88 -0.39; O 123: 0.24 2.26 -0.30; Zn 66: 2.00 1.25 -0.30; Zn 67: -2.03 -1.24 0.27; O 127: -2.02 0.49 1.29; Zn 64: 0.23 -0.63 -2.38; Zn 69: -0.89 2.12 1.30; In 14: 0.78 -2.57 0.81; O 131: 2.02 0.28 -2.00; Zn 61: 1.07 0.35 2.70; O 95: 2.65 0.70 1.43; O 107: 0.89 -1.57 2.71; O 82: 2.74 -1.92 0.13; O 93: -1.42 -2.92 1.01; Zn 28: -3.29 1.31 0.01; O 130: -3.45 -0.55 -0.84; O 152: 0.30 2.11 2.90; In 6: -0.85 2.89 -2.14; O 100: -1.35 -2.16 -2.69; O 142: -1.01 0.46 -3.54; Zn 68: 2.82 -1.62 -1.79; O 94: -2.75 2.21 -1.67; O 129: 1.36 -2.20 -2.97", "about_this_form": ["A wider search in r²SCAN has since found a lower form at this site and charge."], "atoms": [{"line": "O 1s of atom 91", "is": "a hydroxyl's O", "neighbours_(and_how_many_O_each_metal_has)": "Zn at 2.03 Å (5 O), Zn at 2.05 Å (4 O), In at 2.26 Å (6 O); H at 0.969 Å", "from_the_defect_Å": 0.97, "in_the_perfect_film": "Zn at 1.97 Å (4 O), Zn at 1.99 Å (5 O), Zn at 2.11 Å (4 O), In at 2.15 Å (6 O)", "moved_from_there_Å": 0.26, "initial-state_shift_in_r²SCAN_eV": 1.08, "of_which_the_change_from_the_perfect_film_eV": 1.41, "shift_with_the_hole_eV": {"r²SCAN": 1.96, "LAK": 2.13, "HSE06": 2.01}}, {"line": "Zn 2p of atom 67", "is": "the most changed metal within 4 Å", "neighbours": "O at 1.93, 1.94, 2.01 and 2.05 Å; nearest metal Zn at 2.85 Å", "from_the_defect_Å": 2.39, "in_the_perfect_film": "O at 1.97, 1.99, 1.99 and 2.00 Å; nearest metal Zn at 2.84 Å", "moved_from_there_Å": 0.31, "initial-state_shift_in_r²SCAN_eV": 0.35, "of_which_the_change_from_the_perfect_film_eV": 0.47, "shift_with_the_hole_eV": {"r²SCAN": 0.35, "LAK": 0.35, "HSE06": 0.37}}], "other_atoms_within_4_Å": {"columns": "the atom (and its neighbours), its distance from the defect in Å, its initial-state shift in r²SCAN, and the change in that from the perfect film, in eV", "rows": ["O 123 (In2Zn2) 2.29 0.24 0.07", "Zn 66 (4 O) 2.37 0.13 0.34", "O 127 (Zn4) 2.44 0.18 0.11", "Zn 64 (5 O) 2.47 -0.03 0.23", "Zn 69 (4 O) 2.64 0.00 0.09", "In 14 (6 O) 2.80 0.27 0.25", "O 131 (InZn3) 2.85 -0.07 0.26", "Zn 61 (4 O) 2.93 0.27 0.02", "O 95 (InZn3) 3.09 -0.07 0.19", "O 107 (In3Zn) 3.25 -0.01 0.06", "O 82 (InZn3) 3.35 0.01 0.04", "O 93 (InZn3) 3.40 0.48 0.27", "Zn 28 (4 O) 3.54 0.13 0.00", "O 130 (In2Zn2) 3.60 0.14 0.11", "O 152 (Zn4) 3.60 0.60 0.01", "In 6 (5 O) 3.70 0.18 0.02", "O 100 (In2Zn2) 3.70 -0.15 -0.03", "O 142 (In3Zn) 3.71 0.52 0.05", "Zn 68 (4 O) 3.71 -0.10 0.02", "O 94 (In3Zn) 3.90 0.31 0.00", "O 129 (Zn4) 3.94 -0.13 0.12"]}, "initial-state_shifts_in_r²SCAN_of_the_cell's_83_O_other_than_a_hydroxyl's": {"mean_change_from_the_perfect_film_of_the_13_within_4_Å_eV": 0.1, "greatest_eV": {"here": 0.73, "at_the_same_sites_in_the_perfect_film": 0.74}, "number_over_+0.8_eV": {"here": 0, "at_the_same_sites_in_the_perfect_film": 0}}, "rough_addition_to_the_shifts_beside_the_defect_if_it_were_alone,_with_no_background_or_free_carriers,_as_a_point_charge_in_the_film's_calculated_static_permittivity_eV": 0.19, "mean_seconds_for_one_hole_on_16_vCPUs,_with_the_last_two_starting_from_r²SCAN's_orbitals": {"the start in PBEsol": 196, "r²SCAN": 415, "LAK": 389, "HSE06": 2136}, "run_times": ["r²SCAN ground state, with core levels and field gradients, in VASP, 2 runs (156 to 157 atoms): 523 to 573 s each on 16 vCPUs (AMD EPYC).", "single points with a core hole in r²SCAN, then LAK, then HSE06, in VASP, 2 runs (157 atoms): 2,870 to 3,408 s each on 16 vCPUs (AMD EPYC, Intel Xeon).", "LAK ground state, with core levels and field gradients, in VASP (157 atoms): 474 s on 16 vCPUs (Intel Xeon).", "HSE06 ground state, with core levels and field gradients, in VASP (157 atoms): 2,773 s on 16 vCPUs (AMD EPYC)."]}